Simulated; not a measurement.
{"formula": "BaAg3Sn", "space_group": "Imma", "property": "electric field gradients and quadrupole couplings", "method": {"name": "r²SCAN", "program": "dft", "known_error": "In our tests on 74 crystals, 83 quadrupole couplings of various elements lay typically 10% from the measured ones, and within 25% four times in five, though small ones can be far off."}, "notes": ["The gradients are for atoms at rest. Vzz is the tensor's principal value of largest size. A coupling is the size of eQVzz/h, for the isotope's tabulated quadrupole moment Q (Stone, IAEA, INDC(NDS)-0833, 2021). A site's number counts its element's sites in the structure's order.", "Spin–orbit coupling is left out, which can move the gradients at and beside Sn. In our tests it moved some heavy elements' by next to nothing, and Bi's in Bi₂Se₃ by over half."], "caution": "Some of these results are doubtful; see the notes after them.", "values": {"sites": {"Ba": {"Vzz_1e21_V_per_m2": 5.32, "asymmetry": 0.37, "Vzz_axis": "along c (towards a neighbouring Ag)", "isotope": "137Ba", "quadrupole_coupling_size_MHz": 30.4, "highest_NQR_line_MHz": 15.5}, "Ag1": {"Vzz_1e21_V_per_m2": -8.65, "asymmetry": 0.0}, "Ag2": {"Vzz_1e21_V_per_m2": -6.64, "asymmetry": 0.42}, "Sn": {"Vzz_1e21_V_per_m2": 7.01, "asymmetry": 0.98}}}, "structure": {"cell": {"a": 5.737, "b": 10.159, "c": 9.376}, "sites": [["Ba", "4e", 0, 0.25, 0.4522], ["Ag", "4e", 0, 0.25, 0.8397], ["Ag", "8g", 0.25, 0.5228, 0.25], ["Sn", "4a", 0, 0, 0]], "relaxed_in": "r²SCAN", "starting_structure": "a calculated one from the Alexandria database"}, "ground_state": {"method": "r²SCAN", "program": "dft", "energy_above_hull_meV_per_atom": 99, "magnetic_order": "none"}, "notes_on_the_results": {"notes": ["At Ag1, Ag2 and Sn, a coarser mesh of k-points may change the gradient by up to a quarter, or by 0.04 × 10²¹ V/m² where it is small.", "Where the asymmetry is near 1, Vzz's sign and axis say little.", "The remaining notes are on the crystal's structure and ground state.", "Another structure of this formula, one from Alexandria in space group I4mm, lies 38 meV per atom below the crystal."]}, "run_times": {"this_property": ["r²SCAN single point with electric field gradients, 2 runs (10 atoms): 28 s (768 k-points) and 42 s (1,440 k-points) on 16 vCPUs (Intel Xeon)."]}}